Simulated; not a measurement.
{"formula": "TlCoTc2O8", "space_group": "C2/m", "property": "relaxed structure and formation energy", "method": {"name": "r²SCAN+U (U = 2.3 eV on Co)", "program": "our DFT code", "known_error": "On oxides and halides with a U in our tests, it missed measured formation enthalpies by 0.03 eV per atom and volumes by 1% on average. Its competing phases and elements may have used any of our builds. Put on one zero, their energies agreed within 0.13 meV per atom in nine of ten, but about one magnetic run in fifty ended in another state."}, "notes": ["A learned potential took the relaxation's first steps, and DFT finished it. No distortion of lower symmetry was looked for, except any that an order of spins or orbitals brings, so the crystal may be unstable against one.", "The values with spin–orbit coupling rest on a further run, with no atom moved and the spins started along c. All the others leave it out. In our tests on six compounds, our DFT code and VASP differed by 0.01 eV per atom on average in the coupling's effect on the formation energy.", "The hull is built from a list of measured and predicted phases of these elements, in the same method. Most of those were relaxed by a learned potential and then loosely by DFT, which in a few left the potential's cell as it was.", "The energies of the metals with a U, and of O₂, F₂ and Cl₂, each have a shift that is fitted to measured formation enthalpies.", "The density takes Tc's mass number as 98.", "The states at the Fermi level are averaged over about 0.1 eV.", "A label such as O1 counts that element's sites, in the structure's order.", "The formation energy is relative to hcp Tl, Co's fitted energy, hcp Tc and O₂'s fitted energy.", "Our list of phases has no other structure of this formula, so none was compared.", "Technetium has no stable isotope, so this crystal is radioactive.", "r²SCAN+U can choose the wrong magnetic order, or give one to a crystal that really has none."], "caution": "Some of these results are doubtful; see the notes after them.", "structure": {"cell": {"a": 8.94, "b": 5.759, "c": 7.934, "beta": 95.75}, "sites": [["Tl", "2a", 0, 0, 0], ["Co", "2c", 0, 0, 0.5], ["Tc", "4i", 0.3737, 0, 0.7124], ["O", "4i", 0.2205, 0, 0.5597], ["O", "4i", 0.3143, 0, 0.9116], ["O", "8j", 0.0187, 0.2509, 0.3128]], "relaxed_in": "r²SCAN+U (U = 2.3 eV on Co)", "before_relaxation": {"source": "a calculated one from the Alexandria database", "space_group": "C2/m", "cell": {"a": 9.237, "b": 5.826, "c": 8.072, "beta": 94.21}, "sites": [["Tl", "2a", 0, 0, 0], ["Co", "2c", 0, 0, 0.5], ["Tc", "4i", 0.3634, 0, 0.7139], ["O", "4i", 0.21, 0, 0.5715], ["O", "4i", 0.309, 0, 0.9164], ["O", "8j", 0.0319, 0.2504, 0.3168]]}}, "values": {"formation_energy_eV_per_atom": -1.499, "energy_above_hull_meV_per_atom": 56, "band_gap_eV": 0.0, "states_at_fermi_level_per_eV_per_atom": 0.24, "unenhanced_sommerfeld_coefficient_mJ_per_K2_per_mol_of_atoms": 0.58, "density_g_per_cm3": 4.8, "volume_Å3_per_atom": 16.94, "magnetic_order": "ferromagnetic", "kind_of_order_is_decided_in_this_method": true, "net_moment_μB_per_formula_unit": 2.0, "formation_energy_with_spin_orbit_eV_per_atom": -1.482, "band_gap_with_spin_orbit_eV": 0.0, "states_at_fermi_level_with_spin_orbit_per_eV_per_atom": 0.24, "dimensions_of_bonding": 3, "is_polar": false, "nearest_neighbours_Å": {"Tc–O": 1.72, "Co–O": 1.98, "Tl–O": 2.86}, "neighbours": {"Tl": "10 O (4 at 2.86, 2 at 2.96 and 4 at 3.36 Å)", "Co": "6 O (2 at 1.98 and 4 at 2.09 Å) [CoO₆ octahedron]", "Tc": "4 O (1 at 1.72, 1 at 1.73 and 2 at 1.75 Å) [TcO₄ tetrahedron]", "O1": "1 Tc at 1.73 Å and 1 Co at 1.98 Å (Tc–O–Co 150°)", "O2": "1 Tc at 1.72 Å and 3 Tl (1 at 2.96 and 2 at 3.36 Å)", "O3": "1 Tc at 1.75 Å, 1 Co at 2.09 Å (Tc–O–Co 137°) and 1 Tl at 2.86 Å"}, "shortest_distances_of_other_pairs_Å": {"Co–Tc": 3.58, "Tl–Tc": 3.78, "Tl–Co": 3.97}, "lowest_mixture_of_other_formulas": [{"formula": "TlTcO4", "space_group": "P2_1/c", "share_of_atoms": 0.5, "formation_energy_eV_per_atom": -1.565, "structure_is_by_analogy": true}, {"formula": "CoTc2O8", "space_group": "P-3m1", "share_of_atoms": 0.229, "formation_energy_eV_per_atom": -1.573, "structure_is_by_analogy": true}, {"formula": "Co3O4", "space_group": "Fd-3m", "share_of_atoms": 0.146, "formation_energy_eV_per_atom": -1.309, "structure_is_from": "the Materials Project"}, {"formula": "TcO2", "space_group": "P2_1/c", "share_of_atoms": 0.125, "formation_energy_eV_per_atom": -1.766, "structure_is_from": "the Materials Project"}], "energy_above_that_mixture_meV_per_atom": 56}, "notes_on_the_results": {"notes": ["Through its 10 O, Tl shares edges with 6 Tl, 2 Co and 4 Tc, and corners with 2 Tc. Through its 6 O, Co shares edges with 2 Tl, and corners with 6 Tc. Through its 4 O, Tc shares edges with 2 Tl, and corners with 1 Tl and 3 Co.", "Occupations of the d shells' natural orbitals, out of 1 for each spin, with U = 2.3 eV on Co: Co, majority 0.99 × 3, 0.98, 0.97 and minority 0.98, 0.96, 0.17, 0.12, 0.10.", "The electrons with a U may settle in several states, and this is the lowest that a search found in this cell.", "Its Fermi level lies about 0.2 eV above a gap of about 1.6 eV, with 1 electron between them for every 12 atoms.", "The crystal comes out as a metal with its U, which suits insulators: a U favours moments, and an order of charges or orbitals that would open a gap can be missed."]}, "run_times": {"relaxation_and_ground_state": ["The learned potential PET-OMat, first guess at the structure, which DFT may not use (12 atoms): 11 s on 4 vCPUs (AMD EPYC).", "Our DFT code, r²SCAN+U single point, 12 runs (12 atoms): from 7 s (30 k-points, spin-polarised, light settings) to 31 s (100 k-points, spin-polarised, light settings) on 4 vCPUs, summing to 3.4 min.", "Our DFT code, r²SCAN+U single point, 13 runs (spin-polarised, light settings): from 6 s (24 atoms, 50 k-points) to 31 s (48 atoms, 24 k-points) on 16 vCPUs, summing to 3.0 min.", "Our DFT code, r²SCAN+U search for the lowest filling of the orbitals, 2 runs (12 atoms, spin-polarised, light settings): 12 s (18 k-points) and 1.9 min (16 k-points) on 4 vCPUs.", "Our DFT code, r²SCAN+U relaxation, 4 runs (spin-polarised): from 30 s (12 atoms, 480 k-points, 2 steps) to 43 s (24 atoms, 240 k-points, 5 steps) on 16 vCPUs, summing to 2.3 min.", "Our DFT code, r²SCAN+U single point with band energies, 2 runs (12 atoms, 480 k-points, spin-polarised): 31 s (bands at 21 k-points) and 54 s (bands at 327 k-points) on 16 vCPUs (Intel Xeon).", "Our DFT code, r²SCAN+U single point with density of states (12 atoms, 108 k-points, 864-point k-mesh for the density of states, spin-polarised): 42 s on 16 vCPUs (Intel Xeon).", "Our DFT code, r²SCAN+U+SOC single point with density of states (12 atoms, 108 k-points, 864-point k-mesh for the density of states): 5.1 min on 16 vCPUs (Intel Xeon).", "Together these used 3.7 vCPU-hours."]}}